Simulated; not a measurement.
{"formula": "HfCuGe", "space_group": "P6_3/mmc", "property": "electric field gradients and quadrupole couplings", "method": {"name": "r²SCAN", "program": "dft", "known_error": "In our tests on 74 crystals, 83 quadrupole couplings of various elements lay typically 10% from the measured ones, and within 25% four times in five, though small ones can be far off."}, "notes": ["The gradients are for atoms at rest. Vzz is the tensor's principal value of largest size. A coupling is the size of eQVzz/h, for the isotope's tabulated quadrupole moment Q (Stone, IAEA, INDC(NDS)-0833, 2021).", "Spin–orbit coupling is left out, which can move the gradients at and beside Hf. In our tests it moved some heavy elements' by next to nothing, and Bi's in Bi₂Se₃ by over half."], "caution": "Some of these results are doubtful; see the notes after them.", "structure": {"cell": {"a": 4.101, "c": 6.524}, "sites": [["Hf", "2a", 0, 0, 0], ["Cu", "2c", "1/3", "2/3", 0.25], ["Ge", "2d", "1/3", "2/3", 0.75]], "relaxed_in": "r²SCAN", "starting_structure": "a guess, made by putting other elements into a known structure and scaling its cell"}, "values": {"sites": {"Hf": {"Vzz_1e21_V_per_m2": -16.3, "asymmetry": 0.0, "isotope": "177Hf", "quadrupole_coupling_size_MHz": 1330, "highest_NQR_line_MHz": 285}, "Cu": {"Vzz_1e21_V_per_m2": 0.58, "asymmetry": 0.0, "Vzz_axis": "along c", "isotope": "63Cu", "quadrupole_coupling_size_MHz": 3.11, "highest_NQR_line_MHz": 1.55}, "Ge": {"Vzz_1e21_V_per_m2": 3.69, "asymmetry": 0.0, "isotope": "73Ge", "quadrupole_coupling_size_MHz": 17.5, "highest_NQR_line_MHz": 2.91}}}, "ground_state": {"method": "r²SCAN", "program": "dft", "energy_above_hull_meV_per_atom": 71, "magnetic_order": "none"}, "notes_on_the_results": {"notes": ["By Löwdin's projections, Cu's d orbitals hold 9.67 electrons, and dxy + dx²−y² − (dxz + dyz)/2 − dz² is −0.08, with z along the axis of Vzz. These counts move charge from anions to cations, so they compare only between sites with like neighbours, and to about 0.03 electron. A positive imbalance makes Vzz more positive, but uneven p orbitals, which aren't counted, often outweigh it.", "At Hf and Ge, a coarser mesh of k-points may change the gradient by up to a quarter, or by 0.04 × 10²¹ V/m² where it is small.", "The remaining notes are on the crystal's structure and ground state.", "The crystal's relaxation began in space group P6_3mc with 6 atoms in the primitive cell, and ended within 0.03 Å of the higher symmetry of space group P6_3/mmc.", "The crystal lies 71 meV per atom above another structure of this formula, one from the Materials Project in space group I4/mmm."]}, "run_times": {"this_property": ["r²SCAN single point with electric field gradients, 2 runs (6 atoms): 41 s (2,560 k-points) and 79 s (5,200 k-points) on 4 vCPUs (Intel Xeon).", "r²SCAN single point (6 atoms, 1,152 k-points): 26 s on 4 vCPUs (Intel Xeon).", "Together these used 9.7 vCPU-minutes."]}}